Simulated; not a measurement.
{"formula": "Sc8Co2Ru", "space_group": "C2/m", "property": "Bader charges", "method": {"name": "r²SCAN, with Bader's analysis of the density", "program": "our DFT code", "known_error": "In our tests on over 100 crystals, our DFT code's and VASP's mean charges of an element differed by 0.01 e in the median, and by about 0.3 e at most, in perchlorates, where our DFT code's match a calculation with all the electrons."}, "notes": ["Sites are numbered by element in the order of the structure's list, and are given only where an element's atoms differ by 0.05 e or more.", "A Bader charge is not an oxidation state: in a salt it's usually smaller, and in an alloy it also counts how the atoms share the space.", "Our own script averages the atoms' charges, and gives any maximum of the density on a bond between two like atoms of a non-metal or metalloid to those atoms.", "Electrons between the atoms, as in an electride, count as an atom's unless the density has a maximum there.", "The remaining notes are on the crystal's structure and ground state.", "r²SCAN puts the magnetic metals Cr, Fe and Co too low in energy beside many of their compounds, so one that has been made can seem unstable, most of all where that element is among its competing phases."], "caution": "The crystal's structure or ground state is in some doubt; see the notes after the results.", "values": {"mean_charges_e": {"Sc": 1.17, "Co": -2.98, "Ru": -3.42}, "charges_of_unlike_sites_e": {"Sc1": 1.25, "Sc2": 1.2, "Sc3": 1.12}, "mean_basin_volumes_Å3": {"Sc": 14.4, "Co": 32.6, "Ru": 40.2}}, "structure": {"cell": {"a": 7.767, "b": 11.375, "c": 5.225, "beta": 107.35}, "sites": [["Sc", "4g", 0, 0.2198, 0], ["Sc", "4i", 0.3613, 0, 0.1878], ["Sc", "8j", 0.1975, 0.1305, 0.5944], ["Co", "4h", 0, 0.3137, 0.5], ["Ru", "2a", 0, 0, 0]], "relaxed_in": "r²SCAN", "starting_structure": "a calculated one from the Alexandria database"}, "ground_state": {"method": "r²SCAN", "program": "our DFT code", "energy_above_hull_meV_per_atom": 116, "magnetic_order": "antiferromagnetic", "kind_of_order_is_decided_in_this_method": false}, "notes_on_the_results": {"notes": ["The remaining notes are on the crystal's structure and ground state.", "Another structure of this formula, one from Alexandria in space group C2/m too but with its atoms arranged differently, lies 77 meV per atom below the crystal.", "The magnetic order is undecided, since the lowest states are too close to rank with confidence. DFT often gives a metal weak moments that the real one lacks, so this one's may not be real."]}, "run_times": {"this_property": ["Our DFT code, r²SCAN single point with Bader charges, 2 runs (11 atoms, 441 k-points, spin-polarised): 3.6 to 4.7 min each on 16 vCPUs (Intel Xeon)."]}}